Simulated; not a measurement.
{"formula": "La2Pt6AlGe", "space_group": "C2/m", "property": "optical response and colour of a metal", "method": {"name": "r²SCAN", "program": "dft", "known_error": "In our tests on 21 metals, its reflectance near 633 nm missed the measured one by 4 percentage points in the median, but by 19 to 28 in copper, TiN and AuAl₂, and in an earlier test by 38 in VN."}, "notes": ["The spectrum is that of independent particles, without local fields or spin–orbit coupling. The free electrons' damping isn't calculated, but taken as 0.1 eV. The transitions between bands are smeared by 0.1 eV, and their lifetimes, which would smooth peaks and dips, are left out.", "A reflectance is a flat surface's at normal incidence, and the colour is that of its mirror reflection in daylight. They and ε are means over polarisations. The film is free-standing and has that mean ε, and the sunlight is AM1.5G. The sphere is far smaller than the wavelength, and a value for a range is a mean over photon energy.", "r²SCAN misplaces the f levels of La, so the transitions from or to them are unreliable.", "The lowest plasmon is taken as the first energy at which ε₁ rises through zero with an ε₂ under 2, or under 5 if that zero is sharp. The strongest peak of energy loss can lie far higher. Over 8 eV ε₁ often grazes zero, so the plasmon can be many eV wide, and another zero could have counted. Its energy hasn't been tested against measurement."], "structure": {"cell": {"a": 11.979, "b": 5.487, "c": 8.426, "beta": 132.38}, "sites": [["La", "4i", 0.2526, 0, 0.799], ["Pt", "4i", 0.248, 0, 0.3822], ["Pt", "8j", 0.0047, 0.2514, 0.2528], ["Al", "2a", 0, 0, 0], ["Ge", "2d", 0, 0.5, 0.5]], "relaxed_in": "r²SCAN", "starting_structure": "a calculated one from the Alexandria database"}, "values": {"unscreened_plasma_energy_of_free_electrons_eV": 2.97, "least_unscreened_plasma_energy_over_polarisations_eV": 2.52, "polarisation_of_plasmon_and_onset": "in the direction in which the crystal conducts best", "lowest_plasmon_eV": 11.22, "interband_onset_eV": null, "reflectance_percent": {"450 nm": 54, "550 nm": 56, "633 nm": 57, "650 nm": 57}, "permittivity_at_633_nm": {"ε1": 0.16, "ε2": 26}, "interband_ε2": {"0.5 eV": 67, "0.75 eV": 46, "1 eV": 35, "1.25 eV": 28, "1.5 eV": 25, "2 eV": 25, "3 eV": 12, "5 eV": 6.8}, "colour_CIELAB": {"L*": 80, "a*": 0, "b*": 3, "C*": 3}, "sunlight_absorbed_by_an_opaque_piece_percent": 42, "daylight_through_a_10_nm_film_percent": 21, "width_of_hyperbolic_range_eV": 0.0, "absorption_of_a_small_sphere_in_water_um2_per_um3": {"400 to 700 nm": 15, "700 to 1350 nm": 4.7}, "mean_interband_ε2_from_800_to_2500_nm": 37}, "ground_state": {"method": "r²SCAN", "program": "dft", "energy_above_hull_meV_per_atom": 93, "magnetic_order": "none"}, "notes_on_the_results": {"notes": ["The free electrons' plasma energy is 2.97 eV (3.5 at 3° from c, 2.8 nearly perpendicular to the bc plane and 2.5 along b). The plasmon is given for light polarised in the direction in which the crystal conducts best. That polarisation's ε₁ first rises through zero at 0.65 eV, but with an ε₂ of 53 that is too damped to count as a plasmon. The lowest zero that is sharp, or has little loss, is the plasmon at 11.22 eV.", "For light polarised in the direction in which the crystal conducts best, the ε₂ of the transitions between bands is already over 1 at 0.3 eV, the lowest energy that is looked at, so no onset is given. A clear window, in which it stays under 1 just above the plasmon, is looked for only where the plasmon lies under 5 eV.", "At 633 nm, by axis, ε is −2.0 + 32i nearly perpendicular to the bc plane, 0.09 + 18i at 7° from c and 2.4 + 29i along b. Depending on the polarisation, the reflectance runs from 51 to 62%, a contrast of 11 points.", "The absorption of a small sphere of it in water has no strong, clear peak between 0.5 and 5 eV, but rises to 69 μm² per μm³ by 5 eV. The sphere's plasmon needs ε₁ near −3.5 and a small ε₂.", "From 2.31 eV to 3.82 eV, ε₁ is negative for one polarisation and positive for another, and that is the widest of several such stretches. But to count as hyperbolic it has to be larger in size than ε₂ in both, and no such range is 0.05 eV wide. Within that stretch it comes nearest at 3.32 eV, where ε is −2.5 + 9.0i nearly perpendicular to the bc plane and 1.9 + 12i at 6° from c."]}, "run_times": {"this_property": ["r²SCAN single point with independent-particle optics (10 atoms, 288 k-points, 144-point k-mesh for the optics, 187 bands, k·p interpolation between the k-points): 4.5 min on 4 vCPUs (Intel Xeon)."]}}